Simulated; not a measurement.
{"formula": "LaYIr2Al", "space_group": "Imm2", "property": "relaxed structure and formation energy", "method": {"name": "r²SCAN", "program": "our DFT code", "known_error": "On alloys and other crystals with few anions or none in our tests, it missed measured formation enthalpies by 0.05 eV per atom and volumes by 1.5% on average. Its competing phases and elements may have used any of our builds. Put on one zero, their energies agreed within 0.13 meV per atom in nine of ten, but about one magnetic run in fifty ended in another state."}, "notes": ["A learned potential took the relaxation's first steps, and DFT finished it. No distortion of lower symmetry was looked for, except any that an order of spins or orbitals brings, so the crystal may be unstable against one.", "The values with spin–orbit coupling rest on a further run, with no atom moved. All the others leave it out. In our tests on six compounds, our DFT code and VASP differed by 0.01 eV per atom on average in the coupling's effect on the formation energy.", "The hull is built from a list of measured and predicted phases of these elements, in the same method. Most of those were relaxed by a learned potential and then loosely by DFT, which in a few left the potential's cell as it was.", "In our tests the cohesive energies of 22 transition metals missed by 0.4 eV per atom on average, and a compound carries its elements' errors in proportion.", "The states at the Fermi level are averaged over about 0.1 eV.", "The formation energy is relative to double hcp La, hcp Y (ferromagnetic in r²SCAN, unlike the real metal; the moments lower that metal by about 40 meV per Y atom), fcc Ir and fcc Al.", "Our list of phases has no other structure of this formula, so none was compared."], "values": {"formation_energy_eV_per_atom": -0.91, "energy_above_hull_meV_per_atom": 28, "cohesive_energy_eV_per_atom": 6.09, "band_gap_eV": 0.0, "states_at_fermi_level_per_eV_per_atom": 0.44, "unenhanced_sommerfeld_coefficient_mJ_per_K2_per_mol_of_atoms": 1.04, "density_g_per_cm3": 9.98, "volume_Å3_per_atom": 21.26, "magnetic_order": "none", "formation_energy_with_spin_orbit_eV_per_atom": -0.897, "band_gap_with_spin_orbit_eV": 0.0, "states_at_fermi_level_with_spin_orbit_per_eV_per_atom": 0.45, "dimensions_of_bonding": 3, "is_polar": true, "nearest_neighbours_Å": {"Ir–Al": 2.55, "La–Ir": 3.02, "Y–Ir": 3.04}, "neighbours": {"La": "6 Ir (2 at 3.02 and 4 at 3.07 Å), 4 Al (2 at 3.36 and 2 at 3.41 Å) and 5 Y (1 at 3.43 and 4 at 3.71 Å)", "Y": "6 Ir (4 at 3.04 and 2 at 3.06 Å), 4 Al (2 at 3.37 and 2 at 3.40 Å) and 5 La (1 at 3.43 and 4 at 3.71 Å)", "Ir": "2 Al at 2.55 Å (109° apart), 2 Ir at 2.89 and 2.98 Å, 3 La (1 at 3.02 and 2 at 3.07 Å) and 3 Y (2 at 3.04 and 1 at 3.06 Å)", "Al": "4 Ir at 2.55 Å, 4 La (2 at 3.36 and 2 at 3.41 Å) and 4 Y (2 at 3.37 and 2 at 3.40 Å) [icosahedron]"}, "lowest_mixture_of_other_formulas": [{"formula": "La2Ir2Al", "space_group": "C2/c", "share_of_atoms": 0.5, "formation_energy_eV_per_atom": -0.878, "structure_is_from": "Alexandria"}, {"formula": "Y2Ir2Al", "space_group": "Immm", "share_of_atoms": 0.5, "formation_energy_eV_per_atom": -0.998, "structure_is_from": "OQMD"}], "energy_above_that_mixture_meV_per_atom": 28}, "structure": {"cell": {"a": 4.143, "b": 5.871, "c": 8.741}, "sites": [["La", "2a", 0, 0, 0], ["Y", "2a", 0, 0, 0.3929], ["Ir", "4d", 0, 0.2537, 0.6989], ["Al", "2b", 0, 0.5, 0.1974]], "relaxed_in": "r²SCAN", "before_relaxation": {"source": "a calculated one from the Open Quantum Materials Database", "space_group": "Imm2", "cell": {"a": 4.163, "b": 5.879, "c": 8.777}, "sites": [["La", "2a", 0, 0, 0], ["Y", "2a", 0, 0, 0.3976], ["Ir", "4d", 0, 0.2567, 0.6996], ["Al", "2b", 0, 0.5, 0.1988]]}}, "notes_on_the_results": {"notes": ["No lower state came from starting with parallel spins."]}, "run_times": {"relaxation_and_ground_state": ["The learned potential PET-MAD, first guess at the structure, which DFT may not use (5 atoms): 11 s on 4 vCPUs (Intel Xeon).", "Our DFT code, r²SCAN single point, 5 runs (5 atoms): from 9 s (288 k-points, light settings) to 21 s (864 k-points) on 4 vCPUs (AMD EPYC), summing to 69 s.", "Our DFT code, r²SCAN relaxation (5 atoms, 432 k-points, 6 steps): 23 s on 4 vCPUs (AMD EPYC).", "Our DFT code, r²SCAN single point with band energies (5 atoms, 576 k-points, bands at 322 k-points): 28 s on 4 vCPUs (AMD EPYC).", "Our DFT code, r²SCAN single point with density of states (5 atoms, 256 k-points, 2,048-point k-mesh for the density of states): 19 s on 4 vCPUs (AMD EPYC).", "Our DFT code, r²SCAN+SOC single point with density of states (5 atoms, 256 k-points, 2,048-point k-mesh for the density of states): 25 s on 16 vCPUs (AMD EPYC).", "Together these used 17 vCPU-minutes."]}}